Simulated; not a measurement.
{"formula": "FeBe5", "space_group": "F-43m", "property": "electric field gradients and quadrupole couplings", "method": {"name": "r²SCAN", "program": "dft", "known_error": "In our tests on 74 crystals, none a known magnet or with a U, 83 quadrupole couplings lay typically 10% from the measured ones, but small ones can be far off, and in four salts with nearly degenerate d orbitals Fe's Mössbauer splittings were mostly 1.6 to 3 times too large."}, "notes": ["The gradients are for atoms at rest. Vzz is the tensor's principal value of largest size. A coupling is the size of eQVzz/h, for the isotope's tabulated quadrupole moment Q (Stone, IAEA, INDC(NDS)-0833, 2021). A site's number counts its element's sites in the structure's order.", "The gradients are those of the magnetic state, whose order, uneven filling of the orbitals or slight distortion can give a site a gradient or an asymmetry that the structure's symmetry forbids. Where it makes a site's atoms differ, the largest is given. An NQR line leaves out the hyperfine field of that order, which would split it.", "The remaining notes are on the crystal's structure and ground state.", "A real form can lie above another if it is made at high pressure or temperature. DFT can also misrank two forms, as r²SCAN puts rutile above anatase, and hcp Co above bcc.", "r²SCAN puts the magnetic metals Cr, Fe and Co too low in energy beside many of their compounds, so one that has been made can seem unstable, most of all where that element is among its competing phases.", "r²SCAN can give a metal moments that are too large, or that the real one lacks, and can choose the wrong order."], "caution": "Some of these results are doubtful; see the notes after them.", "structure": {"cell": {"a": 5.871}, "sites": [["Fe", "4a", 0, 0, 0], ["Be", "4c", 0.25, 0.25, 0.25], ["Be", "16e", 0.6256, 0.6256, 0.6256]], "relaxed_in": "r²SCAN", "starting_structure": "a calculated one from the Materials Project"}, "values": {"sites": {"Fe": {"Vzz_1e21_V_per_m2": 1.2, "asymmetry": 0.0}, "Be1": {"Vzz_1e21_V_per_m2": 0.02}, "Be2": {"Vzz_1e21_V_per_m2": -0.16, "asymmetry": 0.11, "Vzz_axis": "along ⟨111⟩", "isotope": "9Be", "quadrupole_coupling_size_MHz": 0.206, "highest_NQR_line_MHz": 0.103}}}, "ground_state": {"method": "r²SCAN", "program": "dft", "energy_above_hull_meV_per_atom": 77, "magnetic_order": "antiferromagnetic"}, "notes_on_the_results": {"notes": ["The structure's symmetry would allow no gradient at Be1, but the magnetic order, or a distortion too slight to be shown, breaks that symmetry.", "At Fe, a coarser mesh of k-points may change the gradient by up to a quarter, or by 0.04 × 10²¹ V/m² where it is small.", "At Be1 the asymmetry comes out as 0.47, with Vzz along ⟨100⟩, and 9Be's coupling and highest NQR line as 0.022 and 0.011 MHz. Only Vzz is given as a value, and it shows only that the gradient is near zero, since in a metal so small a one may be mostly the k-mesh's noise.", "The remaining notes are on the crystal's structure and ground state.", "Another structure of this formula, one from Alexandria in space group Cmmm, lies 29 meV per atom below the crystal.", "In its magnetic order, a distortion strains the crystal by up to 0.3% and shifts atoms by up to 0.02 Å, which is averaged out in the structure that is given."]}, "run_times": {"this_property": ["r²SCAN single point with electric field gradients, 2 runs (24 atoms, spin-polarised): 54 s (972 k-points) and 58 s (432 k-points) on 16 vCPUs."]}}